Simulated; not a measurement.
{"formula": "La2RuIrIn4", "space_group": "Amm2", "property": "Mössbauer parameters", "of": {"nucleus": "99Ru"}, "method": {"name": "r²SCAN", "program": "dft", "known_error": "In our tests its isomer shifts missed 11 measured ones by 0.06 mm/s on average, of a range of 1.9."}, "notes": ["The parameters are for atoms at rest. Velocities are for the γ ray of 89.4 keV. The coupling is eQVzz, for the excited level's tabulated quadrupole moment Q of +231 mb (Stone, IAEA, INDC(NDS)-0833, 2021).", "The isomer shift is against Ru metal, from the density at the nucleus by a straight line that is fitted to the measured shifts of 11 sites. Four of those are complex ions, which we calculated in salts of our own choice. We haven't compared this nucleus's calculated couplings with measured ones.", "Spin–orbit coupling is left out, which can move the gradients at and beside Ir and In. In our tests it moved some heavy elements' by next to nothing, and Bi's in Bi₂Se₃ by over half."], "values": {"sites": {"Ru": {"isomer_shift_mm_per_s": -0.49, "quadrupole_coupling_mm_per_s": 1.22, "Vzz_1e21_V_per_m2": 15.8, "asymmetry": 0.22, "Vzz_axis": "along c (towards a neighbouring La)"}}}, "structure": {"cell": {"a": 8.182, "b": 4.517, "c": 10.086}, "sites": [["La", "2a", 0, 0, 0], ["La", "2b", 0.5, 0, 0.114], ["Ru", "2a", 0, 0, 0.244], ["Ir", "2b", 0.5, 0, 0.8434], ["In", "4c", 0.2012, 0, 0.7039], ["In", "4c", 0.2969, 0, 0.3996]], "relaxed_in": "r²SCAN", "starting_structure": "a calculated one from the Open Quantum Materials Database"}, "ground_state": {"method": "r²SCAN", "program": "dft", "energy_above_hull_meV_per_atom": 0, "magnetic_order": "none"}, "notes_on_the_results": {"notes": ["By Löwdin's projections, Ru's d orbitals hold 7.58 electrons, and dxy + dx²−y² − (dxz + dyz)/2 − dz² is +0.03, with z along the axis of Vzz. These counts move charge from anions to cations, so they compare only between sites with like neighbours, and to about 0.03 electron. A positive imbalance makes Vzz more positive, but uneven p orbitals, which aren't counted, often outweigh it."]}, "run_times": {"this_property": ["r²SCAN single point with electric field gradients, 2 runs (8 atoms): 25 s (1,024 k-points) and 40 s (2,160 k-points) on 16 vCPUs (AMD EPYC).", "r²SCAN single point (8 atoms, 480 k-points): 49 s on 4 vCPUs (AMD EPYC).", "Together these used 21 vCPU-minutes."]}}